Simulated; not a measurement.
{"formula": "C4H6AgN3", "space_group": "I-42d", "property": "doping limits", "method": {"name": "r²SCAN+rVV10 supercells of the charged native defects, at one k-point, corrected for their size, and set against HSE06's band edges", "program": "VASP 6.6.1, with our DFT code for the band edges and the permittivity, and pydefect 0.10.1 for the correction", "known_error": "Where two crystals' limits differed by 0.75 eV or more, the one with the lower value had reached the higher measured carrier density in 26 of 26 p-type pairs, mostly against three oxides, and 36 of 47 n-type ones, and in wide gaps the limits can be too hopeful by 0.7 eV or more."}, "notes": ["A limit is the Fermi level at which the first of these native defects costs nothing, and says nothing of whether a dopant dissolves or is shallow.", "The remaining notes are on the crystal's structure and ground state.", "The gap in r²SCAN+rVV10 is typically 20 to 30% too narrow, by our tests."], "caution": "Some of these results are doubtful; see the notes after them.", "values": {"host_band_gap_eV": 4.28, "p_type_limit_above_valence_band_eV": null, "n_type_limit_below_conduction_band_eV": null, "growth_for_these_limits": "the only one that competing phases leave"}, "structure": {"cell": {"a": 14.864, "c": 4.901}, "sites": [["Ag", "8d", 0.1836, 0.25, 0.125], ["C", "16e", 0.0027, 0.639, 0.5018], ["C", "16e", 0.0325, 0.7025, 0.2869], ["N", "8d", 0.0233, 0.25, 0.125], ["N", "16e", 0.1183, 0.7194, 0.2301], ["H", "16e", 0.0483, 0.17, 0.6186], ["H", "16e", 0.0278, 0.0789, 0.8372], ["H", "16e", 0.0597, 0.619, 0.6281]], "relaxed_in": "r²SCAN+rVV10", "starting_structure": "a measured one from the Crystallography Open Database"}, "ground_state": {"method": "r²SCAN+rVV10", "program": "our DFT code", "energy_above_hull_meV_per_atom": 179, "magnetic_order": "none"}, "notes_on_the_results": {"notes": ["The limits are from vacancies of Ag, C, N and H; the vacancy of a whole C₄N₃H₆ group; interstitial Ag, C, N and H; the antisites Ag on C, Ag on N, Ag on H, C on Ag, C on N, C on H, N on Ag, N on C, N on H, H on Ag, H on C and H on N. Net charges are in brackets, with any spin. The elements' usual charges are no guide here, so each is taken with its electrons paired at growing charges of both signs, up to one that is too great for it, and beyond 4 only as far as its ions' full charges lead. Unpaired electrons are tried where one of those states has a level for them. A listed state needn't be the defect's stable one anywhere in the gap, and at a high charge may include carriers that the host traps beside it. A defect that rebuilds its bonds in a way that wasn't calculated may cost less, which would make a limit too hopeful. No group was calculated as an interstitial. The supercell has 112 atoms, and its images lie 9.8 Å apart. There, at one mean-value k-point, away from Γ, VASP relaxed 299 defect structures with PBEsol, and then, with r²SCAN+rVV10, each defect's best at each charge that it held. A relaxation stops, often at its first step in the second functional, once it is predicted to gain under 4 meV more in the first or 8 meV in the second, and that gain is counted. One that runs out of steps may have up to 50 meV left. The size correction (after Kumagai and Oba) uses a static permittivity of 3.3 to 4.2 by axis.", "Aligned by the mean electrostatic potential, HSE06's valence-band top lies 0.71 eV below r²SCAN+rVV10's, and its conduction-band bottom 0.47 eV above r²SCAN+rVV10's, whose gap is 3.10 eV with the supercell's settings. The chemical potentials are bounded by the crystal's competing phases, calculated in our DFT code with r²SCAN+rVV10 at 0 K, and by H₂ and N₂ at 1000 K and 1 bar, with free energies from CODATA and the NIST-JANAF tables. Any lower form of its own formula is ignored. These energies put the crystal 179 meV per atom above its competing phases of other formulas, so it is taken as level with them, which narrows the chemical potentials' range or fixes them. No growth is in equilibrium with so unstable a crystal. Its own atoms' chemical potentials are on average 0.18 eV higher than those that are used, and one element's may be many times that, which could shift a limit either way. By that average the C₄N₃H₆ vacancy, which sets the p-type limit, would cost 2.3 eV more. So that limit doesn't count as a value, by any hybrid's band edges.", "p-type limit, only for information: 1.46 eV, counted from the valence-band top into the gap. With the Fermi level there, the C₄N₃H₆ vacancy (+) costs nothing. This is with chemical potentials, counted from the elements at 0 K, of 0.00 eV for Ag, 0.00 eV for C, −0.13 eV for N and −0.44 eV for H, in equilibrium with elemental Ag, elemental C, solid NH₃ from the Materials Project and solid C₃H₆N₆. By these energies the crystal can't form from H₂ and N₂ at 1000 K and 1 bar (−0.71 eV for H and −1.03 eV for N).", "In that growth, with the Fermi level at the valence-band top, the formation energies, in the order in which the donors would pin it, are −1.46 eV for the C₄N₃H₆ vacancy (+), −0.47 eV for interstitial H (+), 0.34 eV for interstitial Ag (+), 0.72 eV for N on C (+), 1.17 eV for the H vacancy (+), 1.33 eV for Ag on H (+, spin 1/2), 1.42 eV for H on N (+, spin 1/2), 3.47 eV for Ag on N (2+), 2.31 eV for interstitial N (+), 5.48 eV for interstitial C (2+), 3.07 eV for the N vacancy (+), 3.08 eV for Ag on N (+, spin 1/2) and 4.58 eV for interstitial C (+, spin 1/2). Where a defect costs more at a greater charge, by these energies it never takes that charge with the Fermi level in the gap. For the C vacancy (2+), a lower form of the N vacancy (+), a lower form of interstitial Ag (+), a lower form of interstitial C (2+), Ag on C (+), C on Ag (+), C on H (+), a lower form of N on C (+) and H on C (+) there is only a rough estimate from PBEsol, by which each would pin the Fermi level later. Around the C₄N₃H₆ vacancy (+), its 6 nearest H (at first 2.89 to 3.41 Å away) move by 0.2 to 0.5 Å inwards, its nearest Ag (at first 3.07 Å away) moves about 0.3 Å outwards, and its 2 nearest C (at first 3.48 Å away) move about 0.4 Å inwards, counted from where the group's middle was.", "n-type limit: not settled, since the atoms didn't settle around the C₄N₃H₆ vacancy (−), which might pin first. The structures that did settle put it at 1.54 eV or more, counted from the conduction-band bottom into the gap. With the Fermi level at that value, the Ag vacancy (−) costs nothing. This is in the same growth.", "In that growth, with the Fermi level at the conduction-band bottom, the formation energies, in the order in which the acceptors would pin it, are −1.54 eV for the Ag vacancy (−), −0.68 eV for C on N (−), −0.65 eV for interstitial H (−), −0.30 eV for the H vacancy (−), 0.30 eV for Ag on H (2−), 0.78 eV for Ag on H (−, spin 1/2), 1.71 eV for interstitial N (2−, spin 1/2), 0.89 eV for interstitial Ag (−), 2.90 eV for interstitial N (3−), 2.16 eV for N on C (−) and 2.91 eV for C on H (−). Where a defect costs more at a greater charge, by these energies it never takes that charge with the Fermi level in the gap. For the C vacancy (2−), the C vacancy (4−), the N vacancy (−), the N vacancy (3−), the H vacancy (3−), the C₄N₃H₆ vacancy (3−), interstitial Ag (3−), interstitial C (2−), interstitial C (4−), interstitial C (−), interstitial N (−), a lower form of interstitial N (3−), interstitial H (3−), Ag on C (−), Ag on C (3−), Ag on N (2−), Ag on N (4−), Ag on H (4−), C on Ag (−), C on Ag (3−), C on Ag (5−), C on N (3−), a lower form of C on H (−), C on H (3−), C on H (5−), C on H (2−), N on Ag (2−), N on Ag (4−), a lower form of N on C (−), N on C (3−), N on H (2−), N on H (4−), H on Ag (2−), H on Ag (4−), H on C (−), H on C (3−), H on N (2−) and H on N (4−) there is only a rough estimate from PBEsol, by which each would pin the Fermi level later. Around the Ag vacancy (−), its 3 nearest N (at first 2.15 to 2.38 Å away) move by under 0.05 Å on average.", "HSE06 often falls short in a gap this wide. DD-RSH-CAM, a hybrid whose exact exchange follows the crystal's screening in r²SCAN, puts the band edges 6.4 eV apart, by our DFT code and without spin–orbit coupling. With its edges in place of HSE06's, the same defects would give a p-type limit of 2.96 eV. That can't be trusted across so large a difference, but the limits from HSE06 are probably too hopeful.", "The Ag vacancy (+), the C vacancy (4+), the C vacancy (3+), the N vacancy (3+), the N vacancy (2+), the H vacancy (3+), the H vacancy (2+), the C₄N₃H₆ vacancy (3+), interstitial Ag (3+), interstitial Ag (2+), interstitial C (4+), interstitial C (3+), interstitial N (3+), interstitial N (2+), interstitial H (3+), interstitial H (2+), Ag on C (3+), Ag on C (2+), Ag on N (4+), Ag on N (3+), Ag on H (2+), C on Ag (3+), C on N (+), C on H (3+), C on H (2+), N on Ag (2+), N on C (3+), N on C (2+), N on H (2+), N on H (+), H on Ag (2+), H on Ag (+), H on C (3+), H on C (2+) and H on N (2+) are left out, since each doesn't hold that charge here, and takes electrons from the valence band or from distant atoms. The Ag vacancy (3−) and the Ag vacancy (2−) are left out, since each doesn't hold that charge here, and gives electrons to the conduction band or to distant atoms. Whether a defect holds a charge was tested only in PBEsol or r²SCAN, so a state that is left out might be held with the Fermi level between r²SCAN's band edge and HSE06's. One of the runs for each of interstitial C (4+) and interstitial N (+) gave no usable energy, so a cheaper form may have been missed.", "The remaining notes are on the crystal's structure and ground state.", "Its volume ends 7% smaller than in the measured structure from which it began.", "Learned potentials relaxed some other structures of this formula and put them higher, and DFT didn't calculate them, so one may still be lower."]}, "run_times": {"this_property": ["Our DFT code, r²SCAN single point (56 atoms, 24 k-points): 21 s on 4 vCPUs (AMD EPYC).", "Our DFT code, r²SCAN single point (56 atoms, 81 k-points): 20 s on 16 vCPUs (AMD EPYC).", "Our DFT code, r²SCAN single point with band energies, 2 runs (56 atoms, 24 k-points): 15 s (bands at 9 k-points) and 26 s (bands at 22 k-points) on 16 vCPUs (AMD EPYC).", "Our DFT code, HSE06 single point (56 atoms, 24 k-points): 3.0 min on 16 vCPUs (AMD EPYC).", "Our DFT code, r²SCAN single point with band energies (56 atoms, 40 k-points, bands at 4 k-points): 13 s on 16 vCPUs (AMD EPYC).", "Our DFT code, r²SCAN DFPT Γ-point phonons, permittivity and Born charges with their ground state (56 atoms, 24 k-points, further k-points of its own for the field's response): 2.2 min on 16 vCPUs (AMD EPYC).", "pydefect, finite-size charge corrections, 335 runs: 2 to 4 s each on 4 vCPUs, summing to 14 min.", "Our DFT code, r²SCAN DFPT permittivity and Born charges with their ground state (56 atoms, 24 k-points, further k-points of its own for the field's response): 17 s on 16 vCPUs (AMD EPYC).", "Our DFT code, RPA@r²SCAN dielectric matrix at one q-point with its ground state (56 atoms, 3 k-points, 2,258 empty bands, 100 eV screening cutoff): 2.9 min on 16 vCPUs (AMD EPYC).", "Our DFT code, DD-RSH-CAM single point (56 atoms, 24 k-points): 4.8 min on 16 vCPUs (AMD EPYC).", "Its runs, timed or not, include those on the perfect crystal, and any on an element, but not those behind its hull of competing phases."]}}